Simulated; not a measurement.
{"formula": "Sr", "space_group": "R-3m", "property": "relaxed structure and formation energy", "method": {"name": "r²SCAN", "program": "dft", "known_error": "On elements in our tests, it missed measured volumes by 1.5% on average. Its competing phases and elements may have used any of our builds. Put on one zero, their energies agreed within 0.13 meV per atom in nine of ten, but about one magnetic run in fifty ended in another state."}, "notes": ["A learned potential took the relaxation's first steps, and DFT finished it. No distortion of lower symmetry was looked for, except any that an order of spins or orbitals brings, so the crystal may be unstable against one.", "The hull is built from a list of measured and predicted phases of these elements, in the same method. Most of those were relaxed by a learned potential and then loosely by DFT, which in a few left the potential's cell as it was.", "The states at the Fermi level are averaged over about 0.1 eV.", "A label such as Sr1 counts that element's sites, in the structure's order."], "caution": "Some of these results are doubtful; see the notes after them.", "values": {"formation_energy_eV_per_atom": -0.021, "energy_above_hull_meV_per_atom": 0, "cohesive_energy_eV_per_atom": 1.82, "band_gap_eV": 0.0, "states_at_fermi_level_per_eV_per_atom": 0.99, "unenhanced_sommerfeld_coefficient_mJ_per_K2_per_mol_of_atoms": 2.34, "density_g_per_cm3": 2.57, "volume_Å3_per_atom": 56.6, "magnetic_order": "ferromagnetic", "kind_of_order_is_decided_in_this_method": false, "net_moment_μB_per_formula_unit": 0.08, "dimensions_of_bonding": 3, "is_polar": false, "nearest_neighbours_Å": {"Sr–Sr": 4.29}, "neighbours": {"Sr1": "12 Sr (6 at 4.31 and 6 at 4.32 Å) [cuboctahedron]", "Sr2": "12 Sr (3 at 4.29, 6 at 4.31 and 3 at 4.32 Å) [anticuboctahedron]"}}, "measured": ["Measured on Sr (Fm-3m): Sommerfeld coefficient 3.6 mJ/(K² mol of atoms) (from the heat capacity).", "Measured on Sr (fcc, Fm-3m): Sommerfeld coefficient 3.6 mJ/(K²·mol of atoms).", "Measured on Sr (Fm-3m): band gap 0 eV (a metal, no gap).", "Measured on Sr (fcc, Fm-3m): band gap 0 eV (a metal, no gap).", "Measured on Sr (Fm-3m): cohesive energy 164 kJ/mol, or 1.7 eV per atom (0 K).", "Measured on Sr (Fm-3m): cohesive energy 1.71 eV per atom (enthalpy of atomization).", "Measured on Sr (fcc, Fm-3m): cohesive energy 1.7 eV per atom.", "Measured on Sr (α, Fm-3m): density 2.6 g/cm³ (300 K).", "Measured on Sr (α (fcc), Fm-3m): density 2.6 g/cm³.", "Measured on Sr (Fm-3m): volume 56.32 Å³/atom (diffraction)."], "structure": {"cell": {"a": 4.308, "c": 31.695}, "sites": [["Sr", "3a", 0, 0, 0], ["Sr", "6c", 0, 0, 0.2217]], "relaxed_in": "r²SCAN", "before_relaxation": {"source": "a calculated one from the Alexandria database", "space_group": "R-3m", "cell": {"a": 4.233, "c": 31.621}, "sites": [["Sr", "3a", 0, 0, 0], ["Sr", "6c", 0, 0, 0.2224]]}}, "notes_on_the_results": {"notes": ["The formation energy is relative to fcc Sr (ferromagnetic in r²SCAN, unlike the real metal; the moments lower that metal by about 8 meV per Sr atom).", "Another structure of this formula, a measured one (COD 9008484) in space group Fm-3m, lies 22 meV per atom above the crystal.", "The magnetic order is undecided, since no order with opposed spins was tried. DFT often gives a metal weak moments that the real one lacks, so this one's may not be real."]}, "run_times": {"relaxation_and_ground_state": ["The learned potential PET-MAD, first guess at the structure, which DFT may not use (3 atoms): 12 s on 4 vCPUs (Intel Xeon).", "r²SCAN single point, 3 runs (3 atoms): from 4 s (242 k-points, light settings) to 20 s (64 k-points, spin-polarised) on 4 vCPUs (AMD EPYC), summing to 40 s.", "r²SCAN relaxation, 3 runs (3 atoms, 338 k-points): from 11 s (5 steps) to 30 s (spin-polarised, 4 steps) on 4 vCPUs (AMD EPYC), summing to 70 s.", "r²SCAN relaxation, 2 runs (3 atoms, 1,600 k-points, 4 steps): 10 s and 31 s (spin-polarised) on 16 vCPUs (AMD EPYC).", "r²SCAN single point with band energies (3 atoms, 1,600 k-points, bands at 156 k-points, spin-polarised): 24 s on 16 vCPUs (AMD EPYC).", "Together these used 25 vCPU-minutes."]}}